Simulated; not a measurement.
{"material": "amorphous SiO₂/largely crystalline HfO₂ with an oxide layer of 75% Ce and 25% Tc", "family": "dipole layers between amorphous silica and largely crystalline hafnia", "design": {"dopant": "Ce", "codopant": "Tc", "share": 25}, "added_cations_1e14_per_cm2": {"Ce": 5.44, "Tc": 1.81}, "method": "Learned potentials made this structure. NEP89 quenched the two films, and PET-MAD relaxed them, and then, with every mass set to 25 u, melted the middle of the stack at 5000 K, held it at 3200 K for 4.5 ps, cooled it to 1400 K in 9 ps and then to 100 K, and relaxed it. r²SCAN at 500 eV (PAW, Γ point, dipole correction) then relaxed it for up to 12 steps, towards 0.12 eV/Å. Atoms tagged 0 stayed where the potentials put them, and those tagged 2 moved as one body. The undoped stacks' and crystalline oxides' values were calculated beforehand in the DFT code, with the same PAW files. A threshold shift is the vacuum step of a blank, which is the same stack with a layer of HfO₂, less this stack's. In trials with Tc alone, no chain of bonds joined the silica to the hafnia in 8 of 11 cells. The shift of such a cell is that of two separate faces with the oxide between them, and not of a bonded gate stack.", "check_against_measurements": "This method missed its check: for six elements, differences between mean shifts were 0.32 V off, where 0.25 was allowed and predicting no change gives 0.44. That supports a large change's direction, and not its size. The other quantities are unchecked. No measured shift was compared for Ce. No measured shift was compared for Tc.", "limits": "There is no silicon channel, gate metal or fixed charge, and the layer was put at the interface by hand. The potentials have no explicit long-range electrostatics. PET-MAD's energies favour large dipoles more than r²SCAN's do, so it probably exaggerates differences between layers. The slab's free faces can set its gap. The melt's height is fixed by an assumed volume for each oxide, which the added thickness mostly repeats.", "note": "This is one small glass. Its step scatters from glass to glass by 0.6 to 1.2 V, depending on the layer, so only the mean of many is a prediction. A state's shares are as the DFT code divides it among the atoms, and another division would give other shares.", "zero_of_the_shifts": "The blank only adds HfO₂ to HfO₂, which should shift nothing, yet its vacuum step lies 0.26 ± 0.05 V from that of the stack with no layer, for an unknown cause. So the zero of these shifts is unsure by about that much, and those from the blank were mostly more negative than the measured ones.", "threshold_shift_of_all_cells_V": {"mean": -0.52, "standard_error": 0.061, "cells": 114, "mean_from_the_stack_with_no_layer": -0.253}, "r2SCAN": {"vacuum_step_hafnia_less_silica_eV": -1.443, "slab_gap_eV": 0.94, "highest_filled_state_shares": {"O": 0.95, "Si": 0.0, "Hf": 0.05, "Ce": 0.0, "Tc": 0.0}, "lowest_empty_state_shares": {"O": 0.44, "Si": 0.01, "Hf": 0.01, "Ce": 0.09, "Tc": 0.46}, "threshold_shift_V": 0.341, "largest_force_left_eV_per_angstrom": 0.073, "dopants": {"Ce": {"effective_coordination_number": 5.43, "oxygen_bond_angstrom": 2.256, "share_of_its_oxygens_on_Si": 0.29, "share_of_its_oxygens_on_Hf": 0.61}, "Tc": {"effective_coordination_number": 4.39, "oxygen_bond_angstrom": 1.749, "share_of_its_oxygens_on_Si": 0.11, "share_of_its_oxygens_on_Hf": 0.33}}, "Si_O_Si_bridges": 42, "oxygens_on_one_Si": 12, "O_O_bonds": 0}, "structure_from_the_learned_potentials": {"cell_angstrom": [10.5, 10.5, 30.0], "elements": "O Si O Si O O Si Si O Si O Si O O O O Si O O O O Si Si O O O Si O O O O O Si O O O O Si O O O O Si O O Si Si Si O O O Si O O Si O O O O O O Si Si O O O O O Si Si Si Si O O O O O Hf O Hf O Hf O O O O Hf O O O Hf O O O Hf Hf O O O O O Hf O O O Hf O O O O O Hf Hf Hf Hf Hf Hf O O Hf O O O O Hf Hf O Hf O O Hf O Hf O O O O Hf Hf Hf O O O O O O O O O O O Ce O O Ce O O O O O O Ce O Ce Tc Tc Ce O O Ce O", "tags": "110001111000001110101000011001101010100010010100000011001001111111111100121211121111221212211211111221221222122112122122212212122222111122121211111111111111111111111111111", "positions_angstrom": [[3.786, 4.836, 11.478], [8.215, 0.884, 13.093], [5.775, 4.204, 5.402], [0.482, 7.724, 6.045], [7.397, 4.171, 7.411], [2.458, 3.623, 9.806], [6.504, 1.22, 10.405], [3.832, 6.236, 14.339], [1.088, 2.881, 16.285], [7.151, 4.893, 5.965], [1.87, 5.605, 8.28], [2.647, 4.184, 8.291], [4.549, 8.046, 6.303], [10.038, 4.964, 7.276], [7.045, 2.486, 9.505], [8.271, 1.916, 14.356], [5.935, 7.265, 9.64], [0.224, 9.252, 5.5], [7.486, 7.744, 9.665], [6.677, 8.81, 7.416], [3.459, 0.786, 12.788], [1.114, 0.074, 5.953], [10.056, 5.0, 5.645], [2.691, 8.866, 8.206], [0.391, 0.531, 7.321], [4.087, 5.94, 18.846], [2.304, 4.16, 11.329], [0.072, 7.45, 7.62], [1.223, 1.496, 5.172], [10.075, 5.8, 9.73], [1.382, 1.294, 11.11], [8.544, 4.627, 5.141], [3.346, 8.625, 9.702], [0.797, 4.043, 5.165], [2.35, 3.178, 12.605], [3.434, 2.932, 5.456], [6.946, 10.349, 9.651], [5.918, 7.465, 6.934], [4.088, 4.281, 7.555], [10.306, 6.548, 5.163], [6.311, 3.847, 13.016], [8.363, 1.619, 7.506], [0.286, 5.98, 8.301], [10.145, 3.332, 10.866], [2.669, 10.062, 6.006], [4.122, 6.403, 11.458], [9.507, 0.617, 8.129], [7.537, 9.067, 8.761], [5.611, 6.534, 8.226], [2.092, 7.518, 5.993], [8.942, 9.605, 8.233], [4.738, 3.371, 6.359], [9.552, 1.068, 12.21], [9.778, 1.126, 9.61], [7.131, 2.637, 7.896], [1.788, 3.089, 7.418], [1.134, 5.237, 11.675], [5.706, 2.26, 7.129], [6.842, 6.506, 5.997], [5.652, 6.407, 10.939], [4.966, 1.616, 10.676], [10.345, 1.726, 10.973], [0.899, 9.844, 14.393], [1.261, 9.801, 12.817], [3.104, 7.164, 10.435], [4.974, 8.599, 9.615], [0.201, 5.872, 16.264], [2.821, 9.747, 10.682], [2.269, 0.176, 11.888], [10.089, 4.948, 11.127], [1.808, 2.898, 5.781], [3.081, 8.616, 6.641], [3.64, 0.991, 16.504], [2.055, 8.988, 24.855], [5.884, 2.527, 20.182], [5.555, 8.986, 24.851], [4.201, 10.008, 19.072], [0.192, 4.389, 20.638], [5.739, 0.126, 21.19], [3.806, 2.588, 24.417], [8.999, 0.152, 21.301], [7.586, 1.503, 20.736], [7.53, 0.192, 19.13], [5.82, 7.862, 17.841], [3.808, 4.058, 23.027], [7.308, 4.056, 23.036], [3.682, 6.54, 20.768], [2.064, 6.545, 24.8], [2.035, 5.287, 21.178], [0.305, 4.06, 23.039], [7.305, 2.584, 24.422], [7.991, 6.145, 15.347], [0.189, 9.716, 19.731], [9.055, 6.544, 24.807], [6.003, 9.354, 19.684], [0.25, 1.023, 20.65], [0.289, 0.745, 14.881], [6.036, 2.128, 17.308], [1.387, 2.733, 20.454], [2.059, 3.736, 24.847], [7.309, 1.331, 22.836], [9.15, 9.365, 18.46], [3.814, 6.586, 22.841], [0.298, 1.334, 22.841], [2.093, 0.17, 21.236], [5.558, 5.175, 23.324], [0.303, 9.306, 23.042], [7.308, 6.584, 22.845], [5.579, 5.247, 21.044], [3.804, 9.306, 23.035], [9.053, 3.735, 24.855], [1.211, 7.644, 16.049], [9.631, 1.75, 16.162], [3.807, 7.837, 24.428], [7.303, 6.446, 20.592], [0.305, 7.839, 24.435], [9.055, 5.176, 23.331], [2.98, 7.657, 17.342], [5.557, 1.292, 24.787], [7.306, 7.836, 24.431], [3.804, 1.331, 22.836], [2.13, 9.28, 15.26], [7.308, 9.303, 23.037], [5.557, 6.542, 24.801], [2.081, 9.329, 18.915], [0.304, 2.588, 24.425], [3.52, 3.103, 18.801], [5.556, 10.42, 23.318], [0.308, 6.587, 22.85], [9.053, 8.987, 24.859], [2.054, 10.423, 23.324], [5.553, 3.734, 24.848], [8.907, 5.512, 17.054], [5.491, 7.708, 20.663], [9.257, 2.66, 20.674], [7.896, 8.199, 19.749], [2.054, 1.296, 24.792], [9.054, 10.423, 23.325], [1.432, 2.764, 18.239], [2.058, 5.176, 23.325], [5.241, 5.196, 16.831], [9.052, 1.293, 24.798], [7.032, 1.244, 11.985], [8.708, 7.734, 17.265], [4.109, 6.994, 12.941], [8.796, 10.338, 16.642], [9.007, 5.424, 21.19], [2.059, 0.89, 18.831], [10.232, 3.842, 13.942], [7.461, 5.411, 18.802], [7.965, 9.881, 13.679], [8.096, 4.324, 13.924], [0.615, 8.672, 17.66], [8.703, 3.656, 16.349], [4.677, 2.548, 12.605], [5.5, 1.66, 14.616], [3.878, 4.622, 14.358], [2.263, 6.442, 14.739], [5.989, 9.964, 16.25], [4.707, 7.122, 15.405], [8.916, 5.338, 12.124], [8.106, 8.576, 15.352], [10.307, 8.585, 14.771], [3.712, 1.401, 20.381], [5.287, 1.037, 16.195], [4.626, 6.818, 17.267], [1.537, 4.206, 14.602], [10.2, 1.621, 18.163], [0.248, 4.46, 18.7], [5.504, 4.084, 18.812], [2.556, 7.994, 20.244]]}, "structure_after_r2SCAN": {"cell_angstrom": [10.5, 10.5, 30.0], "elements": "O Si O Si O O Si Si O Si O Si O O O O Si O O O O Si Si O O O Si O O O O O Si O O O O Si O O O O Si O O Si Si Si O O O Si O O Si O O O O O O Si Si O O O O O Si Si Si Si O O O O O Hf O Hf O Hf O O O O Hf O O O Hf O O O Hf Hf O O O O O Hf O O O Hf O O O O O Hf Hf Hf Hf Hf Hf O O Hf O O O O Hf Hf O Hf O O Hf O Hf O O O O Hf Hf Hf O O O O O O O O O O O Ce O O Ce O O O O O O Ce O Ce Tc Tc Ce O O Ce O", "tags": "110001111000001110101000011001101010100010010100000011001001111111111100121211121111221212211211111221221222122112122122212212122222111122121211111111111111111111111111111", "positions_angstrom": [[3.769, 4.816, 11.533], [8.173, 0.858, 13.071], [5.775, 4.204, 5.402], [0.482, 7.724, 6.045], [7.397, 4.171, 7.411], [2.469, 3.629, 9.814], [6.483, 1.204, 10.38], [3.741, 6.24, 14.303], [1.129, 2.854, 16.279], [7.151, 4.893, 5.965], [1.87, 5.605, 8.28], [2.647, 4.184, 8.291], [4.549, 8.046, 6.303], [10.038, 4.964, 7.276], [7.026, 2.486, 9.508], [8.184, 1.827, 14.382], [5.932, 7.256, 9.64], [0.224, 9.252, 5.5], [7.477, 7.748, 9.674], [6.677, 8.81, 7.416], [3.415, 0.712, 12.781], [1.114, 0.074, 5.953], [10.056, 5.0, 5.645], [2.691, 8.866, 8.206], [0.391, 0.531, 7.321], [4.198, 5.859, 18.844], [2.29, 4.145, 11.337], [0.072, 7.45, 7.62], [1.223, 1.496, 5.172], [10.086, 5.797, 9.74], [1.358, 1.246, 11.115], [8.544, 4.627, 5.141], [3.333, 8.588, 9.692], [0.797, 4.043, 5.165], [2.319, 3.143, 12.596], [3.434, 2.932, 5.456], [6.938, 10.339, 9.645], [5.918, 7.465, 6.934], [4.088, 4.281, 7.555], [10.306, 6.548, 5.163], [6.262, 3.812, 13.007], [8.363, 1.619, 7.506], [0.286, 5.98, 8.301], [10.194, 3.328, 10.834], [2.669, 10.062, 6.006], [4.119, 6.376, 11.442], [9.507, 0.617, 8.129], [7.537, 9.067, 8.761], [5.611, 6.534, 8.226], [2.092, 7.518, 5.993], [8.942, 9.605, 8.233], [4.738, 3.371, 6.359], [9.515, 1.126, 12.219], [9.754, 1.111, 9.62], [7.131, 2.637, 7.896], [1.788, 3.089, 7.418], [1.13, 5.225, 11.712], [5.706, 2.26, 7.129], [6.842, 6.506, 5.997], [5.646, 6.37, 10.925], [4.93, 1.548, 10.63], [10.334, 1.718, 10.968], [0.894, 9.789, 14.39], [1.221, 9.732, 12.81], [3.099, 7.111, 10.408], [4.962, 8.581, 9.646], [0.154, 5.806, 16.237], [2.778, 9.678, 10.688], [2.223, 0.109, 11.878], [10.098, 4.935, 11.124], [1.808, 2.898, 5.781], [3.081, 8.616, 6.641], [3.653, 0.805, 16.544], [2.102, 8.841, 24.871], [5.926, 2.391, 20.192], [5.602, 8.839, 24.867], [4.209, 9.886, 19.13], [0.26, 4.281, 20.657], [5.789, -0.011, 21.197], [3.852, 2.441, 24.433], [9.019, 0.013, 21.318], [7.622, 1.357, 20.768], [7.547, 0.062, 19.129], [5.783, 7.816, 17.822], [3.855, 3.911, 23.042], [7.354, 3.91, 23.051], [3.731, 6.389, 20.8], [2.11, 6.398, 24.816], [2.108, 5.146, 21.195], [0.351, 3.914, 23.055], [7.351, 2.437, 24.438], [7.935, 6.086, 15.312], [0.168, 9.66, 19.739], [9.101, 6.397, 24.823], [6.029, 9.209, 19.692], [0.272, 0.925, 20.721], [0.286, 0.692, 14.861], [6.022, 2.011, 17.289], [1.428, 2.604, 20.472], [2.105, 3.589, 24.863], [7.356, 1.184, 22.852], [9.148, 9.282, 18.451], [3.86, 6.439, 22.857], [0.344, 1.188, 22.857], [2.13, -0.014, 21.209], [5.604, 5.028, 23.339], [0.349, 9.159, 23.057], [7.355, 6.437, 22.86], [5.633, 5.096, 21.031], [3.85, 9.159, 23.05], [9.1, 3.588, 24.871], [1.135, 7.583, 16.047], [9.66, 1.748, 16.125], [3.853, 7.69, 24.444], [7.354, 6.321, 20.619], [0.352, 7.692, 24.451], [9.102, 5.029, 23.347], [2.983, 7.433, 17.301], [5.603, 1.145, 24.803], [7.352, 7.689, 24.447], [3.851, 1.184, 22.851], [2.098, 9.214, 15.289], [7.354, 9.156, 23.053], [5.603, 6.395, 24.817], [2.056, 9.261, 19.035], [0.35, 2.441, 24.441], [3.602, 3.004, 18.823], [5.603, 10.273, 23.334], [0.354, 6.44, 22.865], [9.1, 8.84, 24.875], [2.1, 10.276, 23.34], [5.599, 3.587, 24.864], [8.835, 5.494, 16.992], [5.535, 7.572, 20.681], [9.287, 2.522, 20.683], [7.933, 8.062, 19.736], [2.1, 1.149, 24.808], [9.1, 10.276, 23.341], [1.453, 2.659, 18.233], [2.105, 5.03, 23.341], [5.316, 5.144, 16.811], [9.098, 1.146, 24.814], [6.985, 1.237, 11.973], [8.697, 7.689, 17.224], [4.102, 6.991, 12.924], [8.818, 10.28, 16.623], [9.05, 5.292, 21.19], [2.104, 0.8, 18.832], [10.168, 3.635, 14.014], [7.453, 5.31, 18.794], [7.961, 9.827, 13.578], [8.04, 4.246, 13.907], [0.665, 8.561, 17.719], [8.669, 3.608, 16.381], [4.633, 2.472, 12.548], [5.399, 1.619, 14.603], [3.814, 4.634, 14.398], [2.176, 6.455, 14.665], [6.045, 9.87, 16.147], [4.65, 7.066, 15.406], [8.93, 5.268, 12.148], [8.092, 8.603, 15.311], [10.289, 8.537, 14.758], [3.762, 1.277, 20.391], [5.279, 0.924, 16.162], [4.62, 6.706, 17.241], [1.484, 4.167, 14.55], [10.236, 1.566, 18.104], [0.381, 4.372, 18.739], [5.581, 3.939, 18.824], [2.598, 7.809, 20.223]]}, "run_times": ["melt and quench of 2 cells with the learned potential PET-MAD, 64 runs (171 atoms): 2,659 to 7,281 s each on 4 vCPUs (AMD EPYC, Intel Xeon).", "r²SCAN relaxation, 127 runs (171 atoms): 703 to 15,956 s each on 16 vCPUs (AMD EPYC, Intel Xeon).", "HSE06 single point, 4 runs (171 atoms): 905 to 3,491 s each on 16 vCPUs (AMD EPYC, Intel Xeon).", "r²SCAN relaxation, with no result as it passed its time limit: 21,604 s on 16 vCPUs (AMD EPYC)."]}